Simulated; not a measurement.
{"material": "amorphous Si₉₂Zr₈ oxynitride with 84% N", "nominal_atomic_percent": {"N": 49.12, "O": 9.36, "Si": 38.2, "Zr": 3.32}, "how_its_cells_were_made": "The learned potential PET-MAD-S 1.6 cooled 6 melts of about 100 atoms (starting temperature 3500 to 4300 K) at 78 to 94 K/ps, with its pressure corrected to DFT's, to 45% of their starting temperature, and then to 300 K in a few ps. VASP, in r²SCAN+rVV10 without spin, then relaxed each glass's atoms and volume at 0 K. Springs kept the hot anions from pairing. So fast a quench leaves more disorder than a real glass has, and the composition may really crystallise or unmix.", "cell": "Number 6 of 6. One cell's values scatter about the glass's.", "atoms_in_the_cell": {"N": 50, "O": 9, "Si": 39, "Zr": 3}, "structure": {"method": "A learned potential's quench, last relaxed in r²SCAN+rVV10 by our DFT code.", "cubic_cell_side_angstrom": 10.444, "positions_angstrom": {"N": [[8.32, 6.8, 10.44], [2.9, 6.46, 4.25], [7.5, 9.44, 0.99], [1.39, 9.17, 7.28], [0.85, 0.26, 5.21], [6.43, 9.62, 6.58], [3.38, 9.15, 5.46], [0.33, 7.34, 3.79], [2.66, 5.3, 10.09], [2.4, 9.02, 3.16], [3.76, 9.91, 8.33], [9.14, 0.2, 3.54], [4.96, 10.28, 0.23], [1.41, 1.61, 2.53], [6.55, 6.64, 6.88], [6.91, 1.82, 0.45], [5.14, 3.95, 6.26], [7.59, 4.53, 7.41], [7.52, 0.18, 8.95], [1.69, 7.65, 1.02], [5.75, 3.95, 1.89], [9.54, 8.53, 5.77], [5.69, 2.01, 4.39], [0.71, 4.95, 4.72], [2.14, 2.8, 5.45], [9.14, 2.55, 9.05], [9.33, 0.37, 6.75], [2.9, 3.52, 7.97], [10.12, 2.94, 4.0], [6.12, 8.26, 9.16], [3.39, 0.84, 3.99], [10.18, 3.36, 7.0], [8.58, 6.08, 5.13], [8.07, 8.2, 3.33], [1.24, 1.32, 8.09], [1.34, 4.73, 2.12], [4.53, 1.78, 1.85], [6.28, 5.98, 3.56], [3.86, 6.02, 1.89], [8.97, 5.18, 2.6], [9.66, 1.8, 1.26], [10.31, 5.42, 10.36], [0.15, 8.23, 9.22], [7.32, 2.0, 6.72], [1.73, 0.15, 0.23], [6.16, 7.13, 1.39], [1.25, 2.92, 10.16], [3.49, 3.66, 3.44], [9.42, 6.69, 7.74], [10.26, 9.1, 1.62]], "O": [[8.03, 4.06, 0.43], [5.04, 5.21, 8.71], [1.28, 6.89, 6.5], [5.13, 8.45, 3.6], [3.77, 7.81, 10.09], [4.08, 1.54, 6.79], [7.48, 3.78, 4.59], [4.45, 3.01, 9.92], [4.27, 7.71, 7.28]], "Si": [[8.84, 5.38, 0.86], [8.7, 9.45, 2.25], [7.76, 5.2, 3.92], [8.45, 2.5, 0.17], [2.48, 2.29, 3.81], [2.26, 10.13, 4.52], [0.54, 3.43, 5.49], [9.18, 7.52, 4.48], [9.63, 10.15, 5.17], [1.0, 8.18, 2.48], [3.03, 6.73, 0.54], [0.62, 0.23, 7.01], [0.01, 4.51, 3.23], [6.49, 7.61, 3.02], [8.48, 3.07, 7.51], [1.27, 4.58, 0.35], [3.59, 8.03, 4.1], [1.32, 6.47, 4.95], [5.49, 2.67, 0.75], [0.14, 7.93, 7.24], [10.05, 1.59, 2.97], [8.17, 6.05, 6.8], [5.93, 5.08, 7.34], [5.52, 5.64, 2.02], [2.85, 5.16, 2.99], [3.55, 3.12, 6.49], [5.94, 8.12, 7.43], [0.91, 1.6, 0.82], [6.46, 2.97, 5.57], [9.71, 6.78, 9.42], [6.74, 0.19, 10.38], [7.05, 7.9, 0.15], [0.82, 8.97, 0.15], [3.73, 4.36, 9.14], [4.63, 9.06, 9.54], [7.64, 0.32, 7.35], [0.34, 2.68, 8.54], [4.97, 2.88, 3.08], [3.08, 8.86, 7.17]], "Zr": [[3.45, 0.1, 1.74], [3.13, 1.36, 8.89], [5.06, 0.35, 5.45]]}}, "density": {"method": "The volume that VASP's r²SCAN+rVV10 gave after the learned potential's quench.", "known_error": "It was 4% from the measured density (root mean square) in 45 oxide glasses and dense films.", "g_per_cm3": 3.23}, "thermal_conductivity": {"method": "Calculated by the harmonic theory of Allen and Feldman, in r²SCAN+rVV10 without spin, by our plane-wave PAW DFT code. That relaxed the cell's atoms again at its volume, to 0.003 eV/Å, and found its force constants by perturbation theory, at 500 eV and Γ. They were interpolated to 4×4×4 wavevectors, with the long-ranged forces of the Born charges. A mode's diffusivity sums its couplings to the others by the heat flux, and we gave that sum's delta function a Gaussian's standard deviation of 1.8 meV, which is four spacings of the lower half of the modes. The modes have Bose–Einstein statistics, and the structure is frozen at every temperature. Anharmonicity, the long free paths of sound waves, any electrons' heat and a film's interfaces are left out.", "known_error": "It usually reads low, and it failed its check on films. For about 55 bulk oxide glasses at room temperature, it gave a median 0.8 of the measured value, and 0.65 to 1.1 for eight in ten. About a quarter of those were measured as diffusivities, which we multiplied by our own heat capacities. For 19 oxide and nitride films the median was 0.8 too, but that range was 0.5 to 1.6, and it predicted the changes between one laboratory's films no better than assuming none. In–Zn and In–Ga–Zn oxides read 0.45 to 0.75, and no oxide of Hf or Zr could be checked. Other temperatures are nearly unchecked, and the cold values can be much lower still, as Si₃N₄'s was at 100 K.", "cautions": ["Some of these results are doubtful; see the notes after them."], "at_300_k_w_per_m_k": 1.32, "along_x_y_and_z_at_300_k_w_per_m_k": [1.36, 1.24, 1.36], "by_temperature_w_per_m_k": {"100 K": 0.481, "150 K": 0.78, "200 K": 1.01, "250 K": 1.19, "300 K": 1.32, "400 K": 1.5, "500 K": 1.61, "600 K": 1.68}, "notes_on_the_results": {"cautions": ["In this cell, halving or doubling the Gaussian changes the value at 100 K by 13%."]}}, "dielectric_response": {"method": "Perturbation theory in r²SCAN+rVV10 by our DFT code, on a shifted 2×2×2 mesh, with the ions' part from the harmonic modes at Γ. One soft mode can dominate that part in a cell.", "known_error": "These weren't themselves checked against measurements. In 356 oxide cells both constants were a median 2% above those of a method in VASP, whose static constant erred by about 25% against measured oxides. That one was 1.6 to 1.8 times too high for five of nine films with much La or Zr, and only 0.4 to 0.6 of the four highest measured constants, those of Nb₂O₅, SrTa₂O₆, LaLuO₃ and a bismuth borate.", "electronic_dielectric_constant": 4.19, "static_dielectric_constant": 8.96, "mean_born_charges_e": {"N": -2.48, "O": -2.1, "Si": 3.34, "Zr": 4.29}}, "run_times": ["r²SCAN+rVV10 relaxation, perturbation theory with a field and Allen–Feldman sums in our DFT code (101 atoms): 376 s on 16 vCPUs (AMD EPYC)."]}